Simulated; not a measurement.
{"formula": "Sr2Cu(SeO3)3", "space_group": "P-1", "property": "dielectric response", "method": {"name": "r²SCAN finite displacements for the vibrations and the Born charges, by forces and Berry phases, and HSE06 perturbation theory for the electronic permittivity, at 0 K, in its magnetic order", "program": "dft", "known_error": "In our tests of this method on magnetic insulators in which HSE06 gave a value, most of them with a U, the electronic permittivity was typically 5% from the measured one (12 crystals, whose mean errors reached 10%), and the static one typically 7% (15, many measured at room temperature, whose mean errors reached 21%)."}, "notes": ["Perturbation theory here doesn't take r²SCAN with spin, so the electronic permittivity is HSE06's, on the same structure.", "The indices and the reflectance, at normal incidence, hold well below the gap and above the vibrations, and the polarisability is by Clausius and Mossotti's relation. A single permittivity is a mean over directions, and the single index and the reflectance follow from the mean electronic permittivity. The principal indices are listed lowest first, and the birefringence is their spread.", "Tensors have x along a and y in the plane of a and b, and a Born tensor is that of the atom at its site's listed position, with a row for each direction of the field. An element's sites are numbered in the structure's order.", "The listed frequencies are harmonic, at Γ and transverse, with each degenerate set given once. Stability away from Γ wasn't calculated.", "The remaining notes are on the crystal's structure and ground state.", "r²SCAN binds monovalent Cu in oxides too weakly against divalent Cu and the metal, by about 0.1 eV for each Cu atom in our test against measurement. So it makes Cu₂O unstable against CuO and Cu, though the real one is stable.", "r²SCAN can choose the wrong magnetic order, or give one to a crystal that really has none."], "caution": "Some of these results are doubtful; see the notes after them.", "structure": {"cell": {"a": 7.206, "b": 7.774, "c": 8.646, "alpha": 102.58, "beta": 105.24, "gamma": 96.37}, "sites": [["Sr", "2i", 0.1223, 0.4858, 0.3066], ["Sr", "2i", 0.2594, 0.911, 0.1088], ["Cu", "2i", 0.4122, 0.6588, 0.7511], ["Se", "2i", 0.1328, 0.9183, 0.7031], ["Se", "2i", 0.2741, 0.3677, 0.912], ["Se", "2i", 0.3982, 0.2024, 0.5305], ["O", "2i", 0.0164, 0.1303, 0.183], ["O", "2i", 0.0309, 0.2945, 0.8529], ["O", "2i", 0.1598, 0.7025, 0.6157], ["O", "2i", 0.2717, 0.591, 0.9067], ["O", "2i", 0.3152, 0.399, 0.5597], ["O", "2i", 0.3331, 0.3794, 0.1194], ["O", "2i", 0.3469, 0.9937, 0.8559], ["O", "2i", 0.3764, 0.7525, 0.3337], ["O", "2i", 0.4422, 0.1847, 0.3431]], "relaxed_in": "r²SCAN", "starting_structure": "a calculated one from the Materials Project"}, "values": {"static_permittivity": 8.56, "electronic_permittivity": 3.21, "ionic_permittivity": 5.35, "refractive_index": 1.79, "principal_refractive_indices": [1.768, 1.783, 1.822], "birefringence": 0.054, "reflectance_below_the_gap": 0.08, "electronic_polarisability_Å3_per_formula_unit": 22.7, "static_permittivity_tensor": [[9.73, -0.4, 0.03], [-0.4, 7.91, 0.63], [0.03, 0.63, 8.05]], "electronic_permittivity_tensor": [[3.18, 0, 0.01], [0, 3.22, -0.1], [0.01, -0.1, 3.23]], "born_charges_e": [{"site": "Sr1", "mean": 2.54, "tensor": [[2.75, 0.16, 0.31], [0.03, 2.41, -0.14], [0.14, 0.13, 2.48]]}, {"site": "Sr2", "mean": 2.72, "tensor": [[2.65, -0.07, -0.1], [0.06, 2.65, 0.18], [0.18, 0.01, 2.86]]}, {"site": "Cu", "mean": 2.0, "tensor": [[2.07, -0.01, -0.03], [-0.02, 2.01, -0.6], [-0.1, -0.59, 1.93]]}, {"site": "Se1", "mean": 2.41, "tensor": [[2.71, 0.08, -0.51], [0.15, 2.53, 0.81], [-0.19, 0.42, 1.98]]}, {"site": "Se2", "mean": 2.79, "tensor": [[2.06, 0.58, 0.62], [0.29, 3.31, -0.36], [0.41, -0.61, 3.01]]}, {"site": "Se3", "mean": 2.39, "tensor": [[2.31, -0.94, -0.06], [-0.9, 1.81, -0.26], [0.01, 0.33, 3.06]]}, {"site": "O1", "mean": -1.62, "tensor": [[-2.09, -0.52, 0.81], [-0.01, -1.34, 0.01], [0.23, 0.14, -1.42]]}, {"site": "O2", "mean": -1.69, "tensor": [[-2.38, -0.21, -0.26], [-0.55, -1.49, -0.07], [-0.74, 0.01, -1.21]]}, {"site": "O3", "mean": -1.64, "tensor": [[-1.57, 0.63, 0], [0.57, -2.07, -0.27], [0.16, -0.73, -1.27]]}, {"site": "O4", "mean": -1.73, "tensor": [[-1.18, -0.44, 0.13], [0.16, -2.79, 0.14], [0.11, 0.57, -1.21]]}, {"site": "O5", "mean": -1.61, "tensor": [[-1.43, 1.14, 0], [0.44, -1.98, -0.06], [0.12, -0.49, -1.42]]}, {"site": "O6", "mean": -1.67, "tensor": [[-1.2, 0.1, -0.39], [0.08, -0.99, 0.68], [0.02, 0.41, -2.81]]}, {"site": "O7", "mean": -1.59, "tensor": [[-1.62, 0.01, -0.5], [-0.42, -1.49, -0.57], [-0.3, -0.01, -1.65]]}, {"site": "O8", "mean": -1.59, "tensor": [[-1.71, -0.19, -0.63], [0.34, -1.22, 0.4], [-1.01, -0.11, -1.84]]}, {"site": "O9", "mean": -1.72, "tensor": [[-1.36, -0.32, 0.61], [-0.22, -1.32, 0.1], [0.95, 0.52, -2.48]]}], "infrared_active_frequencies_cm-1": [65, 82, 94, 99, 101, 110, 117, 127, 131, 142, 145, 165, 167, 172, 177, 184, 204, 211, 215, 227, 253, 274, 296, 315, 341, 347, 399, 409, 419, 452, 455, 469, 495, 653, 671, 712, 734, 765, 783, 791, 811, 829], "permittivity_that_each_adds": [0.59, 0.11, 0.11, 0.24, 0.44, 0.25, 0.5, 0.17, 0.08, 0.3, 0.04, 0.19, 0.1, 0.13, 0.15, 0.15, 0.0, 0.02, 0.1, 0.18, 0.07, 0.06, 0.13, 0.03, 0.01, 0.13, 0.1, 0.01, 0.04, 0.06, 0.03, 0.07, 0.08, 0.18, 0.14, 0.14, 0.07, 0.08, 0.01, 0.02, 0.03, 0.0], "other_optical_frequencies_cm-1": [73, 78, 82, 84, 89, 99, 103, 110, 114, 120, 122, 135, 143, 143, 152, 163, 164, 175, 183, 200, 211, 222, 239, 244, 258, 297, 313, 350, 354, 395, 406, 414, 441, 458, 482, 514, 644, 676, 716, 744, 752, 776, 804, 818, 829], "highest_polar_longitudinal_frequency_cm-1": 841}, "ground_state": {"method": "r²SCAN", "program": "dft", "energy_above_hull_meV_per_atom": 3, "magnetic_order": "antiferromagnetic"}, "notes_on_the_results": {"notes": ["Of the 5.35 that the ions add to the mean permittivity, 0.59 comes from the vibration at 65 cm⁻¹ (kinetic energy 38% O, 30% Se and 30% Sr), 0.50 from that at 117 cm⁻¹ (43% Sr, 34% Se and 21% O) and 0.44 from that at 101 cm⁻¹ (41% Sr, 35% O and 23% Se). The polar vibrations' mean frequency, weighted by what each adds and taken over inverse squares, is 121 cm⁻¹.", "The lowest optical vibration's kinetic energy is 38% O, 30% Se and 30% Sr, and the highest one's 90% O and 10% Se.", "Where the gap without exact exchange is narrow or closed, as it is here, HSE06's electronic permittivity can be far off.", "The structure's symmetry forbids piezoelectricity.", "For comparison, the crystal was relaxed again and calculated wholly in PBEsol, with a U of 7 eV on Cu. Its volume there is 1.8% smaller. Its gap on the k-mesh is then 1.82 eV. That gives a mean electronic permittivity of 3.79 and a static one of 9.76, with the lowest vibration at 66 cm⁻¹. That relaxation, and any run in PBEsol with phonons or Berry phases, count in this record's times, but not in its values.", "The remaining notes are on the crystal's structure and ground state.", "Without a U, the gap in r²SCAN of a compound with moments on an open d shell can be several times too narrow."]}, "run_times": {"this_property": ["r²SCAN finite-difference Γ-point phonons with their ground state (60 atoms, 30 k-points, spin-polarised): 87 min on 16 vCPUs (AMD EPYC).", "r²SCAN single point with Berry-phase polarisation, 91 runs (60 atoms, 60 k-points, spin-polarised): 16 to 41 min each on 16 vCPUs (AMD EPYC), summing to 50 h.", "HSE06 single point (60 atoms, 12 k-points, spin-polarised): 3.4 min on 16 vCPUs (AMD EPYC).", "HSE06 DFPT permittivity and Born charges with their ground state (60 atoms, 12 k-points, further k-points of its own for the field's response, spin-polarised): 32 min on 32 vCPUs (AMD EPYC).", "PBEsol+U single point, 3 runs (60 atoms, spin-polarised): from 21 s (12 k-points) to 88 s (60 k-points) on 16 vCPUs (AMD EPYC), summing to 2.2 min.", "PBEsol+U search for the lowest filling of the orbitals (60 atoms, 4 k-points, spin-polarised, light settings): 63 s on 4 vCPUs (AMD EPYC).", "PBEsol+U relaxation (60 atoms, 12 k-points, spin-polarised, 8 steps): 58 s on 16 vCPUs (AMD EPYC).", "PBEsol+U single point with band energies, 2 runs (60 atoms, 60 k-points, spin-polarised): 2.5 min (bands at 60 k-points) and 2.7 min (bands at 83 k-points) on 16 vCPUs (AMD EPYC).", "PBEsol+U DFPT Γ-point phonons, permittivity and Born charges with their ground state (60 atoms, 24 k-points, further k-points of its own for the field's response, spin-polarised): 39 min on 16 vCPUs (AMD EPYC).", "Together these used 855 vCPU-hours."]}}